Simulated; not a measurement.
{"formula": "SiSe2F5", "space_group": "C2/m", "property": "Bader charges", "method": {"name": "r²SCAN+rVV10, with Bader's analysis of the density", "program": "our DFT code", "known_error": "In our tests on over 100 crystals, our DFT code's and VASP's mean charges of an element differed by 0.01 e in the median, and by about 0.3 e at most, in perchlorates, where our DFT code's match a calculation with all the electrons."}, "notes": ["A Bader charge is not an oxidation state: in a salt it's usually smaller, and in an alloy it also counts how the atoms share the space.", "Our own script averages the atoms' charges, and gives any maximum of the density on a bond between two like atoms of a non-metal or metalloid to those atoms.", "Electrons between the atoms, as in an electride, count as an atom's unless the density has a maximum there."], "caution": "The crystal's structure or ground state is in some doubt; see the notes after the results.", "structure": {"cell": {"a": 13.624, "b": 3.516, "c": 5.2, "beta": 95.26}, "sites": [["Si", "2a", 0, 0, 0], ["Se", "4i", 0.3073, 0, 0.5173], ["F", "2b", 0, 0.5, 0], ["F", "4i", 0.0548, 0, 0.2999], ["F", "4i", 0.1091, 0, 0.886]], "relaxed_in": "r²SCAN+rVV10", "starting_structure": "a calculated one from the Alexandria database"}, "values": {"mean_charges_e": {"Si": 3.42, "Se": 0.44, "F": -0.86}, "mean_basin_volumes_Å3": {"Si": 2.3, "Se": 25.2, "F": 13.8}}, "ground_state": {"method": "r²SCAN+rVV10", "program": "our DFT code", "energy_above_hull_meV_per_atom": 56, "magnetic_order": "none"}, "notes_on_the_results": {"notes": ["The remaining notes are on the crystal's structure and ground state.", "The crystal's relaxation began in space group P-1 with 8 atoms in the primitive cell, and ended within 0.03 Å of the higher symmetry of space group C2/m.", "In our runs, under 1% of the halogen-rich crystals that began from a measured structure were metals without moments. So the real crystal may distort, split its valences or take moments, and have a gap, though HSE06 seldom opened one in such a metal's own structure."]}, "run_times": {"this_property": ["Our DFT code, r²SCAN+rVV10 single point with Bader charges (8 atoms, 720 k-points): 12 s on 16 vCPUs (AMD EPYC)."]}}